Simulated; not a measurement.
{"film": "RuAl", "face": "RuAl(100)", "precursor": "Ru(acac)2(CO)2", "co_reactants": ["Al(CH3CH(CH2)CH3)3"], "abbreviations": {"CH3CH(CH2)CH3": "isobutyl, C4H9", "Hacac": "acetylacetone (enol), C5H8O2", "acac": "acetylacetonate, C5H7O2"}, "about": "A calculated cycle of thermal atomic layer deposition (ALD), in growth on one face of the film itself, so it says nothing of nucleation on another material. Its values are calculated, and use a measurement only where they say so. The precursor and the process may never have been tried, and volatility wasn't calculated. * marks an adsorbed species, (g) a gas and (s) a solid. Formulas show which atoms are joined, and no multiple bonds.", "caveat": "In rev-vdW-DF2's tests of this slab with Cl, CO and an adatom, a finer k-mesh than the energies' moved an energy of adsorption by up to 0.02 eV (0.9%), a wider cell (where the site was the same) by 0.02 eV (0.9%), and more held layers by 0.02 eV (1.2%), where the percentages are of those energies' mean size.", "series": ["Thermal ALD on RuAl(100) with Al(CH3CH(CH2)CH3)3, in which the metal's precursor changes", "Thermal ALD on RuAl(100) from Ru(acac)2(CO)2, in which the co-reactant changes", "Thermal ALD from Ru(acac)2(CO)2 and Al(CH3CH(CH2)CH3)3, in which the film or its face changes"], "conditions": "Ru(acac)2(CO)2 at 10 Pa for 2 s, then Al(CH3CH(CH2)CH3)3 at 100 Pa for 10 s, each followed by 5 s in vacuum.", "method": {"slab": "The slab was cut from the crystal at rev-vdW-DF2's lattice (a = 2.993 Å), and is 8.8 Å thick, with its lowest 57% of atoms held and Al outermost. In rev-vdW-DF2 it had the lowest surface energy of 8 endings of 5 low-index faces that aren't polar, each in its smallest cell, at chemical potentials midway between those of the film's equilibria with its two neighbouring solids.", "dft": "Plane-wave PAW DFT in our DFT code. Each adsorbed fragment and each step was calculated alone on a slab about 11 to 14 Å wide. Learned potentials proposed poses and paths, and rev-vdW-DF2 gave the structures and the adsorbates' harmonic vibrations. r²SCAN+rVV10, optB88-vdW and RPBE are single points on those. optB88-vdW is close kin to rev-vdW-DF2, so their agreement shows little. RPBE has no dispersion, and can leave a molecule unbound on those structures, which acts as a false barrier to its landing, so its kinetics means little for bulky precursors.", "network": "The steps were listed by rule: the loss of each ligand, the scissions of small fragments, chosen transfers of H and of ligands, and the ways to volatile products. A step outside that list may be faster. A metal complex or silane that any of our cycles doses is taken only in the pose in which it lands, even where a step makes it on the face. Some have a form that is lower by 0.2 to about 2 eV, so such a step can be far too slow. A larger ligand breaks down only by the one or two routes that a rough search with the learned potential PET-MAD found easiest, and takes H in one order. That choice matters: for one Ru precursor, adding other cycles' carbon fragments cut the growth 7 to 600 times, and the precursor's own deposition thousands of times. The co-reactant by itself runs on all this cycle's steps, which depend on the precursor's ligands, so its own deposit, and whether growth counts as self-limited, can differ greatly between cycles on one face.", "rates": "Harmonic transition-state theory, on the adsorbates' own modes less a saddle's lowest, with those under 50 cm⁻¹ raised to that, and ideal gases with their full entropy. There's no tunnelling, and equivalent paths count once. Diffusion and a molecule's landing in its adsorbed state are assumed to have no barrier. An atom joins or leaves a solid, with no barrier, as a bare adatom. On a flat face a lone one usually lies well above the solid, so the last ligand may leave more easily at a real step or island. A metal atom can also do so with one of the face's O, as at a kink, and in a further run with one halogen. Either can give etching, which may or may not be real. Where DFT's layers of a compound film's own elements, or of Al or Zn, gather into islands, atoms also pass straight between those and the solids, which can speed etching as well as growth, though a step's values are a lone adatom's. Other atoms first have to leave theirs.", "simulation": "Our own mean-field rate equations, with 15 sites a nm² and nothing fitted to measurements, ran from the clean face for up to 100 cycles. Residues can go on building up for thousands, so even a growth that isn't marked as still changing may later fall, or stop. By-products never return, one with a metal, Si or B but no C or H leaves no faster than its vapour pressure in that functional allows (where it isn't also a reactant, and the calculated solids and 100 Pa of O2 can make it up; RPBE's is often many powers of ten above the others', and can give false etching), and the face keeps its structure. In a cycle, residues stay on top and block the face, and a solid that their chemical potentials favour is only noted. The precursor was also run by itself, on the steps that all its cycles on this face share, and once more with its metal's carbides, nitrides, oxides and phosphides free to grow and one atomic layer of the film within reach. Any carbon of its own can also become graphite, with no barrier, in a third such run, and in no other. In those three its own O, and its N except on a nitride, are crowded as its other fragments are. No other solid has a surface of its own, so the model can miss the growth of an oxide that ends a real window. The cycles ended sooner only where they repeated exactly, or were very slow to integrate. Any others are marked as still changing if their deposit varied by over 5% plus 0.005 atoms a nm² in the last 30, unless they swing. A swing's mean can depend on the time steps. The metal and each calculated compound of the film's two elements can grow, with no barrier to nucleation or to mixing, though a bare metal atom reaches a compound only through its pure solid, and one atomic layer of the earlier film can react in each cycle, or in the whole of a reactant's run by itself. Many windows rest on that depth. Bare foreign adatoms that are under 1e-20 a site name no solid, unless the face also holds islands of them, or bare carbon chains.", "crowding": "A fragment's binding weakens as in DFT's layers of it, or of one with the same two or more atoms other than H, and steeply beyond the densest, which a small cell can make too sharp for a large ligand. Any other, and NH3, is raised by the layer's spreading pressure times its van der Waals footprint, and if it's volatile by at most its binding. Any attraction in DFT's layers is left out, unless single atoms gather into islands. A gas with a calculated vapour pressure counts as volatile above 1e-4 Pa, a sharp switch that can itself start or stop the growth. Only this cycle's own layers lend their curves, so another cycle on this face may crowd the same fragment differently. A molecule that may lie on top of the layer takes almost no room, so one that evaporates slowly can pile up past a layer. A metal complex's saddle is raised as its reactants are, and any other by the mean of its two sides. There are no hydrogen bonds between unlike species, so NH3 and H2O are hindered too much. In 5678 of our rev-vdW-DF2 calculations of a fragment or a saddle in a layer of another, made after this rule was chosen, the mean rise was 0.52 eV, and 0.80 eV by this rule, whose mean error was 0.50 eV (77% of the rises' mean size). 40% of those layers were of O, CO, Cl or F, and 75% on pure metals. A full layer can jam, since a step's products need their whole size in it, which can give a false lack of growth. Growth can be very sensitive to those sizes: making one residue 7% smaller cut one cycle's a hundredfold, and giving fragments that differ only in H their own sizes, in place of one, moved some onsets by over 200 K, in several functionals alike. The model also assumes that H crowds only H, that bare metal atoms crowd only each other, that a co-reactant's own O, N, halogen, Si, B, Al or Zn species crowd only each other (but for O beside a halide or oxide precursor), and that all the rest crowd each other. In DFT's layers those groups do crowd each other. The assumption stands in for a real layer's defects and for reactions on top of it, so the groups' amounts can add up to more than a real face holds. One further run has a single group. Where a layer was calculated in two cells, and its lone fragment binds more strongly in the wider one than in the narrower, that gain is left out, as is any smaller repulsion."}, "checks_against_measurements": ["This model missed our pass mark against published processes (70% of each outcome right, and temperatures within 50 K, better than guessing their median and 75% in order). So did an earlier version, whose cases guided its changes. It ran at its own doses, on flat faces, and is fitted to no case, but wasn't built blind to any. Growth counted, self-limited or not, at any temperature that the paper tried, unless one foreign solid stayed favoured. The figures are rev-vdW-DF2's. Its new cases are too few for a pass. Of 6 processes that grew the metal, it grew it in 3, but all of those are just old cases with one more dose. In 6 that grew an oxide or a nitride, it grew no metal, but nothing else either. For 7 precursors, its temperatures of decomposition were a mean 219 K from the published ones (42% of the absolute temperature; +162 K with its sign), or 120 K (23%; +40 K) if their carbon can become graphite, against 85 K for guessing their median. Many of the published ones are only upper bounds, and one is disputed. On the old cases, which are no test of the changes, it grew the metal in 19 of the 24 that did (RPBE in 4, and rev-vdW-DF2 in 2 if every adsorbate crowds every other), and wrongly in 3 of the 11 that didn't. It was off by 78 K (16%; +58 K) in 18 lowest reported temperatures of growth, against 47 K for guessing, and by 267 K (50%; +255 K) in 8 of decomposition, or 126 K (24%; +37 K) with graphite, against 86 K. Temperatures outside 50 to 650 °C count as those ends, and without graphite 9 of the 15 precursors didn't decompose below 650 °C. Most of the processes that grew the metal burn the ligands of Ru, Rh or Ir, and none confirms the model's growth from a chloride, or of a silicide or an aluminide.", "Against the tabulated enthalpies of 26 whole reactions of 12 precursors (halides, carbonyls and RuO₄), for each molecule of precursor, the mean absolute error was 1.57 eV (47% of the mean size) in rev-vdW-DF2, 1.59 (47%) in r²SCAN+rVV10, 1.94 (57%) in optB88-vdW and 1.76 (52%) in RPBE. Every one was too far uphill in every method, so the methods' spread doesn't show this error. VASP repeated three of them in all but RPBE, and was a further 0.05 to 0.36 eV uphill (2% to 13% of the error). In rev-vdW-DF2, 93 differences between them of over 0.3 eV (5.1 on average) were 15% off, and 95% had the right sign. So rev-vdW-DF2 missed our pass mark (0.5 eV and 15%). For 3 that burn two precursors' ligands, the mean absolute error was 5.53 eV (8.9% of the mean size) in rev-vdW-DF2, 4.46 (7.1%) in r²SCAN+rVV10, 5.67 (9.1%) in optB88-vdW and 4.88 (7.8%) in RPBE. So rev-vdW-DF2 missed our pass mark (the same).", "Against 15 barriers of small molecules on Ru, Rh, Ir and NiAl, derived from measurements (three are those of functionals that match molecular beams, one of them RPBE), the mean absolute error was 0.41 eV (46% of the mean size) in rev-vdW-DF2, 0.50 (55%) in r²SCAN+rVV10, 0.35 (39%) in optB88-vdW and 0.16 (18%) in RPBE. On average rev-vdW-DF2 put the 7 from the gas 0.56 eV (77%) too low, the 5 splittings on the surface 0.29 eV (31%) too low and the 3 recombinations 0.28 eV (22%) too high. In rev-vdW-DF2, 29 differences between them of over 0.2 eV (0.87 on average) were 58% off, and 86% had the right sign. So rev-vdW-DF2 missed our pass mark (0.2 eV and 25%, with differences under 50% off and 85% right in sign). RPBE met it. Trends between faces are barely tested. No measured case had a halogen, a precursor or a large ligand, or was on Mo or a silicide.", "Against 9 binding energies of H, O and small molecules on Ru, Rh and Ir, derived from measurements, the mean absolute error was 0.33 eV (29% of the mean size) in rev-vdW-DF2, 0.49 (43%) in r²SCAN+rVV10, 0.33 (29%) in optB88-vdW and 0.29 (25%) in RPBE. In rev-vdW-DF2, all of them were too strong. RPBE's error is mostly that of NH₃ and two alkanes, which it binds too weakly or not at all. In rev-vdW-DF2, 7 differences between them of over 0.2 eV (0.61 on average) were 25% off, and 100% had the right sign. So rev-vdW-DF2 missed our pass mark (0.2 eV and 25%, with differences under 50% off and 85% right in sign). Trends between faces are barely tested. No measured case had a halogen, a precursor or a large ligand, or was on Mo or a compound."], "this_network": {"fragments": 89, "steps": {"with a saddle": 121, "with no saddle on their lowest proposed path": 5, "with an estimated top": 2}, "layers": 14}, "how_steps_are_given": "Each functional's list is the reaction energy and the barrier (electronic, in eV), and log10 of the rate constant per second at 200, 300 and 400 °C. All are for the bare face, and count from reactants that lie apart, so crowding changes them. A rate is the constant times each reactant's coverage, and a landing's is for one site at its dose's pressure. The bonds and the prefactor are rev-vdW-DF2's, and the prefactor goes with the electronic barrier at 300 °C. The lists of fastest steps rank only scissions, chosen transfers and desorption, and not additions or most other reverse steps, which may be faster.", "cycle": {"simulation": "rev-vdW-DF2's at 400 °C", "outcome": "the cycles deposit an excess of the co-reactant's metal, off the film's composition, with solid Al2O3 favoured; the co-reactant by itself, from the clean face, goes on depositing its own metal", "its last cycle's balance for each Ru atom, to two figures, without traces but with side reactions, which an endless supply of gas can make huge": "Ru(acac)2(CO)2(g) + 8.7e+06 Al(CH3CH(CH2)CH3)3(g) → 0.11 Ru4Al13(s) + 0.57 RuAl6(s) + 8.7e+06 Al(s) + 0.13 Al(CH3CH(CH2)CH3)2(acac)(g) + 0.37 CH3CCC(CH3)O(g) + 13000 CH3CH(CH3)CH3(g) + 2.6e+07 CH3C(CH2)CH3(g) + 0.32 CH2CCHCCH(g) + 0.39 CH3CHO(g) + 1.1 CH3CCH(g) + 0.26 C2H4(g) + 0.15 CH3OH(g) + 0.54 C2H2(g) + 1.6 CO(g) + 1.3e+07 H2(g) + 0.23 CH4(g) + 3.2 H2O(g)", "route": "One closed route along that cycle's net flows, for one unit of RuAl6. Others run beside it, so its net reaction needn't be the balance.", "net": {"reaction": "Ru(acac)2(CO)2(g) + 6 Al(CH3CH(CH2)CH3)3(g) → RuAl6(s) + 2 CH3CCC(CH3)O(g) + 7 CH3CH(CH3)CH3(g) + 11 CH3C(CH2)CH3(g) + 2 CO(g) + H2(g) + 2 H2O(g)", "electronic energy, and free energy at 200, 300 and 400 °C with each gas at 1 bar, in eV": {"rev-vdW-DF2": [6.46, -8.14, -10.95, -13.72], "r²SCAN+rVV10": [7.34, -7.26, -10.07, -12.84], "optB88-vdW": [7.61, -7.0, -9.8, -12.57], "RPBE": [1.63, -12.97, -15.77, -18.55]}, "agreement": "The functionals agree on the sign at 300 °C, where they differ by up to 5.97 eV, or 51% of its mean size.", "by_other_methods": {"about": "Enthalpy at 298 K, partly from measurement. The gases and the solid's free atoms are in each method, in Gaussians, with rev-vdW-DF2's vibrations. The atoms condense by their elements' measured enthalpies of sublimation (CRC Handbook, 2000), and a compound forms from its elements in rev-vdW-DF2. It has no spin–orbit coupling, whose lowering of a heavy atom would put deposition further downhill. No rate or simulation uses it. Against the tabulated enthalpies of 12 reductions of gaseous halides and oxides by H₂, the mean absolute error was 0.46 eV (20% of the mean size) in ωB97M-V, 0.55 (23%) in ωB97M(2) and 0.35 (15%) in CCSD(T). So ωB97M-V missed our pass mark (0.5 eV and 15%). On the 26 reactions by which the slabs' methods were checked, the mean absolute error was 0.72 eV (21% of the mean size) in ωB97M-V, 0.85 (25%) in ωB97M(2) and 0.32 (9.4%) in CCSD(T). On the 3 that burn ligands, the mean absolute error was 1.68 eV (2.7% of the mean size) in ωB97M-V, 1.68 (2.7%) in ωB97M(2) and 0.32 (2.1%) in CCSD(T) (on the 1 that gave a value). No scored case had Rh or Ir.", "enthalpy_at_25_°C_eV": {"CCSD(T)": 5.03, "ωB97M-V": 5.94, "ωB97M(2)": 6.17}}}, "doses": [{"dose": "Ru(acac)2(CO)2", "sum": "Ru(acac)2(CO)2(g) → Ru(CO)2* + 2 CH3CCC(CH3)O(g) + H2(g) + 2 O*", "steps": [{"step": "Ru(acac)2(CO)2(g) → Ru(acac)2(CO)2*", "rev-vdW-DF2": [-4.51, 0.0, 3.6, 3.6, 3.6], "r²SCAN+rVV10": [-4.46, 0.0, 3.6, 3.6, 3.6], "optB88-vdW": [-4.86, 0.0, 3.6, 3.6, 3.6], "RPBE": [-2.2, 0.0, 3.6, 3.6, 3.6]}, {"step": "Ru(acac)2(CO)2* → Ru(acac)(CO)2* + acac*", "note": "In DFT further bonds parted beyond its top.", "rev-vdW-DF2": [-1.61, 0.81, 4.2, 5.6, 6.7], "r²SCAN+rVV10": [-1.42, 0.92, 3.0, 4.7, 5.9], "optB88-vdW": [-1.5, 0.78, 4.5, 5.9, 6.9], "RPBE": [-1.65, 0.81, 4.1, 5.6, 6.7], "bonds_at_the_saddle": "Ru–C 3.40 Å", "log10_prefactor": 12.8}, {"step": "Ru(acac)(CO)2* → Ru(CO)2* + acac*", "rev-vdW-DF2": [-0.17, 0.27, 10.9, 11.5, 11.8], "r²SCAN+rVV10": [0.15, 0.44, 9.2, 10.0, 10.5], "optB88-vdW": [-0.24, 0.24, 11.3, 11.7, 12.1], "RPBE": [-0.36, 0.02, 13.0, 13.1, 13.1], "bonds_at_the_saddle": "Ru–O 3.37 Å", "log10_prefactor": 13.8}, {"step": "acac* → CH3C(O)CC(CH3)O* + H*", "times": "2", "rev-vdW-DF2": [-0.01, 0.95, 5.5, 7.1, 8.2], "r²SCAN+rVV10": [0.02, 0.82, 6.9, 8.2, 9.2], "optB88-vdW": [-0.07, 1.06, 4.3, 6.1, 7.4], "RPBE": [-0.3, 0.83, 6.8, 8.2, 9.1], "bonds_at_the_saddle": "C–H 1.41 Å", "log10_prefactor": 15.4}, {"step": "CH3C(O)CC(CH3)O* → CH3CCC(CH3)O* + O*", "times": "2", "rev-vdW-DF2": [0.4, 1.08, 1.5, 3.4, 4.8], "r²SCAN+rVV10": [0.63, 1.21, 0.1, 2.3, 3.8], "optB88-vdW": [0.28, 1.02, 2.2, 4.0, 5.2], "RPBE": [0.49, 1.41, -2.0, 0.5, 2.3], "bonds_at_the_saddle": "C–O 1.98 Å", "log10_prefactor": 13.0}, {"step": "CH3CCC(CH3)O* → CH3CCC(CH3)O(g)", "times": "2", "rev-vdW-DF2": [2.94, 2.94, -11.6, -6.2, -2.5], "r²SCAN+rVV10": [2.92, 2.92, -11.3, -6.0, -2.3], "optB88-vdW": [3.07, 3.07, -12.9, -7.3, -3.4], "RPBE": [1.91, 1.91, -0.6, 2.9, 5.2], "log10_prefactor": 19.6}, {"step": "2 H* → H2*", "rev-vdW-DF2": [0.34, 1.19, 0.7, 2.8, 4.3], "r²SCAN+rVV10": [0.15, 1.0, 2.8, 4.5, 5.8], "optB88-vdW": [0.44, 1.35, -1.0, 1.4, 3.2], "RPBE": [0.33, 1.31, -0.6, 1.8, 3.5], "bonds_at_the_saddle": "H–H 1.11 Å", "log10_prefactor": 13.3}, {"step": "H2* → H2(g)", "rev-vdW-DF2": [0.05, 0.05, 11.7, 11.7, 11.6], "r²SCAN+rVV10": [0.04, 0.04, 11.8, 11.7, 11.6], "optB88-vdW": [0.06, 0.06, 11.6, 11.6, 11.5], "RPBE": [-0.01, 0.0, 12.3, 12.1, 12.0], "log10_prefactor": 12.1}]}, {"dose": "Al(CH3CH(CH2)CH3)3", "sum": "6 Al(CH3CH(CH2)CH3)3(g) + Ru(CO)2* + 2 O* → RuAl6(s) + 7 CH3CH(CH3)CH3(g) + 11 CH3C(CH2)CH3(g) + 2 CO(g) + 2 H2O(g)", "steps": [{"step": "Al(CH3CH(CH2)CH3)3(g) → Al(CH3CH(CH2)CH3)3*", "times": "6", "rev-vdW-DF2": [-1.69, 0.0, 4.8, 4.7, 4.7], "r²SCAN+rVV10": [-1.83, 0.0, 4.8, 4.7, 4.7], "optB88-vdW": [-1.78, 0.0, 4.8, 4.7, 4.7], "RPBE": [0.21, 0.21, -4.2, -3.7, -3.3]}, {"step": "Al(CH3CH(CH2)CH3)3* → Al(CH3CH(CH2)CH3)2* + CH3CH(CH2)CH3*", "times": "6", "rev-vdW-DF2": [0.1, 0.71, 5.9, 7.3, 8.2], "r²SCAN+rVV10": [0.26, 1.01, 2.8, 4.7, 6.0], "optB88-vdW": [0.06, 0.62, 6.9, 8.1, 8.9], "RPBE": [-0.19, 0.34, 9.9, 10.5, 11.0], "bonds_at_the_saddle": "Al–C 3.27 Å", "log10_prefactor": 13.5}, {"step": "Al(CH3CH(CH2)CH3)2* → Al(CH3CH(CH2)CH3)* + CH3CH(CH2)CH3*", "times": "6", "rev-vdW-DF2": [0.31, 0.6, 6.8, 7.9, 8.7], "r²SCAN+rVV10": [0.58, 0.89, 3.7, 5.4, 6.5], "optB88-vdW": [0.34, 0.56, 7.3, 8.3, 9.0], "RPBE": [0.12, 0.57, 7.2, 8.2, 8.9], "bonds_at_the_saddle": "Al–C 3.29 Å", "log10_prefactor": 13.2}, {"step": "Al(CH3CH(CH2)CH3)* → Al* + CH3CH(CH2)CH3*", "times": "6", "rev-vdW-DF2": [-0.26, 0.13, 11.2, 11.4, 11.6], "r²SCAN+rVV10": [-0.08, 0.36, 8.8, 9.4, 9.8], "optB88-vdW": [-0.33, 0.05, 12.0, 12.1, 12.1], "RPBE": [-0.33, 0.23, 10.1, 10.5, 10.8], "bonds_at_the_saddle": "Al–C 3.20 Å", "log10_prefactor": 12.6}, {"step": "CH3CH(CH2)CH3* → CH3C(CH2)CH3* + H*", "times": "11", "rev-vdW-DF2": [0.45, 0.93, 4.1, 5.7, 6.8], "r²SCAN+rVV10": [0.73, 1.0, 3.4, 5.1, 6.3], "optB88-vdW": [0.37, 0.91, 4.3, 5.8, 6.9], "RPBE": [0.59, 0.98, 3.5, 5.2, 6.4], "bonds_at_the_saddle": "C–H 2.07 Å", "log10_prefactor": 13.8}, {"step": "CH3CH(CH2)CH3* + H* → CH3CH(CH3)CH3*", "times": "7", "rev-vdW-DF2": [-0.11, 1.35, -1.5, 1.0, 2.7], "r²SCAN+rVV10": [-0.34, 1.16, 0.5, 2.6, 4.2], "optB88-vdW": [-0.03, 1.51, -3.3, -0.5, 1.5], "RPBE": [-0.25, 1.49, -3.0, -0.3, 1.7], "bonds_at_the_saddle": "C–H 1.53 Å", "log10_prefactor": 12.8}, {"step": "CH3CH(CH3)CH3* → CH3CH(CH3)CH3(g)", "times": "7", "rev-vdW-DF2": [0.37, 0.37, 11.6, 12.1, 12.4], "r²SCAN+rVV10": [0.38, 0.38, 11.5, 12.0, 12.3], "optB88-vdW": [0.44, 0.44, 10.7, 11.4, 11.8], "RPBE": [-0.13, 0.0, 13.0, 13.1, 13.1], "log10_prefactor": 15.3}, {"step": "CH3C(CH2)CH3* → CH3C(CH2)CH3(g)", "times": "11", "rev-vdW-DF2": [0.82, 0.82, 8.7, 10.2, 11.2], "r²SCAN+rVV10": [0.66, 0.66, 10.5, 11.6, 12.4], "optB88-vdW": [0.92, 0.92, 7.6, 9.3, 10.5], "RPBE": [0.01, 0.01, 13.0, 13.1, 13.1], "log10_prefactor": 17.4}, {"step": "Ru(CO)2* → Ru(CO)* + CO*", "rev-vdW-DF2": [1.45, 2.0, -8.7, -5.1, -2.5], "r²SCAN+rVV10": [1.65, 2.22, -11.1, -7.0, -4.2], "optB88-vdW": [1.36, 1.98, -8.6, -5.0, -2.4], "RPBE": [1.35, 2.21, -11.0, -7.0, -4.1], "bonds_at_the_saddle": "Ru–C 3.40 Å", "log10_prefactor": 12.5}, {"step": "Ru(CO)* → Ru* + CO*", "rev-vdW-DF2": [1.42, 1.91, -8.1, -4.6, -2.2], "r²SCAN+rVV10": [1.49, 1.99, -9.0, -5.4, -2.8], "optB88-vdW": [1.35, 1.91, -8.1, -4.6, -2.2], "RPBE": [1.37, 2.17, -10.9, -7.0, -4.2], "bonds_at_the_saddle": "Ru–C 3.42 Å", "log10_prefactor": 12.2}, {"step": "CO* → CO(g)", "times": "2", "rev-vdW-DF2": [0.86, 0.86, 6.8, 8.2, 9.2], "r²SCAN+rVV10": [0.86, 0.86, 6.7, 8.2, 9.1], "optB88-vdW": [0.88, 0.88, 6.6, 8.0, 9.0], "RPBE": [0.59, 0.59, 9.6, 10.5, 11.1], "log10_prefactor": 15.7}, {"step": "H* + O* → OH*", "times": "2", "rev-vdW-DF2": [-0.07, 0.89, 3.7, 5.3, 6.4], "r²SCAN+rVV10": [-0.29, 0.73, 5.3, 6.6, 7.5], "optB88-vdW": [0.07, 1.06, 1.8, 3.7, 5.1], "RPBE": [-0.08, 0.95, 2.9, 4.7, 5.9], "bonds_at_the_saddle": "O–H 1.38 Å", "log10_prefactor": 13.0}, {"step": "OH* + H* → H2O*", "times": "2", "rev-vdW-DF2": [0.96, 1.34, -0.8, 1.7, 3.4], "r²SCAN+rVV10": [0.75, 1.18, 0.9, 3.1, 4.6], "optB88-vdW": [1.12, 1.5, -2.6, 0.2, 2.1], "RPBE": [0.93, 1.39, -1.4, 1.2, 3.0], "bonds_at_the_saddle": "O–H 1.27 Å", "log10_prefactor": 13.4}, {"step": "H2O* → H2O(g)", "times": "2", "rev-vdW-DF2": [0.6, 0.6, 9.6, 10.5, 11.1], "r²SCAN+rVV10": [0.69, 0.69, 8.6, 9.7, 10.4], "optB88-vdW": [0.6, 0.6, 9.6, 10.5, 11.1], "RPBE": [0.29, 0.29, 12.9, 13.1, 13.1], "log10_prefactor": 15.8}, {"step": "Ru* → Ru(s)", "reaction_energy_eV": {"rev-vdW-DF2": -1.54, "r²SCAN+rVV10": -1.83, "optB88-vdW": -1.37, "RPBE": -1.11}}, {"step": "1/6 Ru(s) + Al* → 1/6 RuAl6(s)", "times": "6", "reaction_energy_eV": {"rev-vdW-DF2": -1.14, "r²SCAN+rVV10": -1.45, "optB88-vdW": -1.07, "RPBE": -1.1}}]}]}, "competing_reactions": {"fastest_steps_of_each_reactant_and_ligand": {"Ru(acac)2(CO)2*": [{"step": "Ru(acac)2(CO)2* → Ru(acac)(CO)2* + acac*", "values": "as above"}, {"step": "Ru(acac)2(CO)2* → Ru(acac)2(CO)* + CO*", "rev-vdW-DF2": [-0.55, 0.93, 3.3, 5.0, 6.2], "r²SCAN+rVV10": [-0.54, 0.96, 3.0, 4.7, 6.0], "optB88-vdW": [-0.55, 0.9, 3.6, 5.2, 6.4], "RPBE": [-0.57, 1.18, 0.6, 2.8, 4.3], "bonds_at_the_saddle": "Ru–C 2.87 Å", "log10_prefactor": 13.1}, {"step": "Ru(acac)2(CO)2* → Ru(CH3C(O)CC(CH3)O)(acac)(CO)2* + H*", "rev-vdW-DF2": [-0.32, 1.28, -0.2, 1.9, 3.4], "r²SCAN+rVV10": [-0.21, 1.38, -1.2, 1.1, 2.7], "optB88-vdW": [-0.29, 1.5, -2.5, 0.0, 1.8], "RPBE": [-0.55, 1.65, -4.1, -1.3, 0.7], "bonds_at_the_saddle": "C–H 1.55 Å", "log10_prefactor": 13.2}, {"step": "Ru(acac)2(CO)2* → Ru(acac)2(CO)2(g)", "rev-vdW-DF2": [4.51, 4.51, -27.6, -19.2, -13.3], "r²SCAN+rVV10": [4.46, 4.46, -27.0, -18.7, -12.9], "optB88-vdW": [4.86, 4.86, -31.3, -22.3, -15.9], "RPBE": [2.2, 2.2, -3.0, 1.1, 4.0], "log10_prefactor": 20.5}], "Al(CH3CH(CH2)CH3)3*": [{"step": "Al(CH3CH(CH2)CH3)3* → Al(CH3CH(CH2)CH3)2* + CH3CH(CH2)CH3*", "values": "as above"}, {"step": "Al(CH3CH(CH2)CH3)3* → Al(CH3CH(CH2)CH3)3(g)", "rev-vdW-DF2": [1.69, 1.69, 1.8, 4.8, 6.9], "r²SCAN+rVV10": [1.83, 1.83, 0.3, 3.6, 5.9], "optB88-vdW": [1.78, 1.78, 0.9, 4.1, 6.3], "RPBE": [-0.21, 0.0, 13.0, 13.1, 13.1], "log10_prefactor": 19.7}], "acac*": [{"step": "acac* → CH3C(CH)O* + CH3CO*", "rev-vdW-DF2": [0.44, 0.46, 8.3, 9.1, 9.7], "r²SCAN+rVV10": [0.48, 0.48, 8.4, 9.2, 9.8], "optB88-vdW": [0.36, 0.41, 8.8, 9.6, 10.1], "RPBE": [0.0, 0.36, 9.4, 10.0, 10.5], "bonds_at_the_saddle": "C–C 2.15 Å", "log10_prefactor": 13.2}, {"step": "acac* → CH3CCHC(CH3)O* + O*", "rev-vdW-DF2": [-0.13, 0.65, 6.7, 7.9, 8.7], "r²SCAN+rVV10": [0.04, 0.67, 6.5, 7.7, 8.6], "optB88-vdW": [-0.24, 0.58, 7.5, 8.5, 9.3], "RPBE": [-0.19, 0.64, 6.8, 8.0, 8.8], "bonds_at_the_saddle": "C–O 1.93 Å", "log10_prefactor": 13.7}, {"step": "acac* → CH3C(O)CC(CH3)O* + H*", "values": "as above"}], "CO*": [{"step": "CO* → CO(g)", "values": "as above"}, {"step": "CO* → C* + O*", "rev-vdW-DF2": [-0.47, 0.68, 4.5, 5.7, 6.5], "r²SCAN+rVV10": [-0.29, 0.87, 2.5, 4.0, 5.1], "optB88-vdW": [-0.59, 0.61, 5.3, 6.3, 7.0], "RPBE": [-0.27, 1.0, 1.1, 2.9, 4.1], "bonds_at_the_saddle": "C–O 2.13 Å", "log10_prefactor": 11.7}], "CH3CH(CH2)CH3*": [{"step": "CH3CH(CH2)CH3* → CH3C(CH2)CH3* + H*", "values": "as above"}]}, "the_precursor_alone": {"about": "One dose and purge of the precursor on the clean face at 400 °C, in rev-vdW-DF2's simulation.", "gases_given_off_less_taken_up_per_nm2": {"Ru(acac)2(CO)2(g)": -2.7, "CH3CHCHC(CH3)O(g)": 1.8, "CH3CCH(g)": 1.8, "CH3CHO(g)": 1.1, "CH3CCC(CH3)O(g)": 1.1, "CH2CCHCCH(g)": 0.7, "CO(g)": 0.69}, "left_on_each_nm2": {"O*": 6.8, "Ru(CO)2*": 2.0, "Ru(CO)*": 0.65, "C2*": 0.15}, "one_of_its_routes": "Ru(acac)2(CO)2(g) → Ru(CO)2* + CH3CHCHC(CH3)O(g) + CH3CCC(CH3)O(g) + 2 O*", "steps": [{"step": "Ru(acac)2(CO)2(g) → Ru(acac)2(CO)2*", "values": "as above"}, {"step": "Ru(acac)2(CO)2* → Ru(acac)(CO)2* + acac*", "values": "as above"}, {"step": "Ru(acac)(CO)2* → Ru(CO)2* + acac*", "values": "as above"}, {"step": "acac* → CH3C(O)CC(CH3)O* + H*", "values": "as above"}, {"step": "acac* → CH3CCHC(CH3)O* + O*", "values": "as above"}, {"step": "CH3C(O)CC(CH3)O* → CH3CCC(CH3)O* + O*", "values": "as above"}, {"step": "CH3CCHC(CH3)O* + H* → CH3CHCHC(CH3)O*", "rev-vdW-DF2": [-0.92, 0.45, 8.6, 9.5, 10.1], "r²SCAN+rVV10": [-1.19, 0.26, 10.6, 11.1, 11.5], "optB88-vdW": [-0.85, 0.48, 8.2, 9.2, 9.8], "RPBE": [-0.91, 0.32, 10.0, 10.6, 11.0], "bonds_at_the_saddle": "C–H 1.83 Å", "log10_prefactor": 13.4}, {"step": "CH3CHCHC(CH3)O* → CH3CHCHC(CH3)O(g)", "rev-vdW-DF2": [2.71, 2.71, -9.4, -4.5, -1.0], "r²SCAN+rVV10": [2.69, 2.69, -9.2, -4.3, -0.9], "optB88-vdW": [2.83, 2.83, -10.6, -5.5, -1.9], "RPBE": [1.6, 1.6, 2.4, 5.3, 7.3], "log10_prefactor": 19.4}, {"step": "CH3CCC(CH3)O* → CH3CCC(CH3)O(g)", "values": "as above"}]}, "by_thermodynamics": {"about": "Each reactant's most favourable overall reaction by itself or with the film, whatever its rate, among the calculated solids and this network's gases, by rev-vdW-DF2's free energy at 300 °C.", "Ru(acac)2(CO)2": {"reaction": "4 RuAl(s) + Ru(acac)2(CO)2(g) → 2 Al2O3(s) + 5 Ru(s) + 17/2 C(s) + 7/2 CH4(g)", "electronic energy, and free energy at 200, 300 and 400 °C with each gas at 1 bar, in eV": {"rev-vdW-DF2": [-18.55, -19.09, -19.15, -19.19], "r²SCAN+rVV10": [-19.54, -20.08, -20.14, -20.18], "optB88-vdW": [-19.44, -19.98, -20.04, -20.08], "RPBE": [-13.99, -14.53, -14.59, -14.63]}, "agreement": "The functionals agree on the sign at 300 °C, where they differ by up to 5.55 eV, or 30% of its mean size."}, "Al(CH3CH(CH2)CH3)3": {"reaction": "2 RuAl(s) + Al(CH3CH(CH2)CH3)3(g) → Ru2Al3(s) + 21/4 C(s) + 27/4 CH4(g)", "electronic energy, and free energy at 200, 300 and 400 °C with each gas at 1 bar, in eV": {"rev-vdW-DF2": [-3.47, -7.3, -8.0, -8.69], "r²SCAN+rVV10": [-3.66, -7.48, -8.19, -8.87], "optB88-vdW": [-3.37, -7.19, -7.9, -8.58], "RPBE": [-3.77, -7.59, -8.3, -8.98]}, "agreement": "The functionals agree on the sign at 300 °C, where they differ by up to 0.40 eV, or 5% of its mean size."}}, "decomposition_in_the_gas": {"method": "Single points in Gaussian bases in our DFT code, on PBE0-D3(BJ) structures, for the single steps that a search with the learned potential OrbMol-v2 found likeliest. Saddles have transition-state theory's rates, and bonds that break without one a ceiling, from rejoining at every collision. The rates are for 10 Pa of the vapour in 100 Pa of N2, and are forward ones alone, so less is lost where the products rejoin. Surfaces, chains and routes of several steps aren't counted, and can be far faster. Against 5 measured rates of silanes' and aluminium alkyls' eliminations at high pressure, the rates were off by a mean factor of 18.1 in ωB97M-V, 19.8 in PBE0-D3(BJ) and 86.0 in r²SCAN-D4. As free-energy barriers, in ωB97M-V, 8 differences between them of over 0.2 eV (0.68 on average) were 29% off, and 100% had the right sign. So ωB97M-V missed our pass mark (tenfold, with differences under 50% off and 85% right in sign). No transition metal's rate was checked, nor the slowing at low pressure. These rates aren't in the simulation.", "Ru(acac)2(CO)2": {"fastest_at_400_°C": "Ru(acac)2(CO)2 → Ru(acac)2(CO) + CO", "log10 of a ceiling on the calculated channels' forward rate per second at 200, 300 and 400 °C": {"ωB97M-V": [0.8, 3.8, 5.8], "PBE0-D3(BJ)": [-1.2, 2.2, 4.5], "r²SCAN-D4": [-3.8, 0.0, 2.6], "ωB97M(2)": [-1.1, 2.2, 4.6], "CCSD(T)": [-0.4, 2.8, 5.1]}}, "Al(CH3CH(CH2)CH3)3": {"fastest_at_400_°C": "Al(CH3CH(CH2)CH3)3 → AlH(CH3CH(CH2)CH3)2 + CH3C(CH2)CH3", "doubts": ["Some of these results are doubtful; see the notes after them."], "log10 of the calculated channels' forward rate per second at 200, 300 and 400 °C": {"ωB97M-V": [1.4, 3.6, 5.1], "PBE0-D3(BJ)": [2.2, 4.3, 5.7], "r²SCAN-D4": [3.6, 5.4, 6.4], "ωB97M(2)": [1.1, 3.3, 4.9], "CCSD(T)": [1.1, 3.3, 4.9]}, "notes_on_the_results": {"doubts": ["This molecule is one of the check's. At 140 °C and high pressure, ωB97M-V's rate for single molecules is 280 times too fast."]}}}}, "simulated_growth": {"about": "Simulated every 25 °C. Growth is the metal's atoms a nm² in the last cycle, and counts from 0.15. It's unlimited, as in chemical vapour deposition, if it's over 30 or if a dose of the precursor by itself still deposits over a quarter as much after 200 to 1,900 s of it, on the shared steps, which lack any traps or routes that this cycle's add. That deposit may then still be changing, by tenfold or more. What one reactant deposits otherwise is named at about that share, and etching is a net loss of the metal. Such rates assume an endless supply of gas. Self-limited growth needn't be saturated, since the cycle may clear the residues that stop a reactant by itself. A window is where growth is self-limited, the metal's share of the deposit is within 9 at.% of the film's, the precursor doesn't go on depositing with its residues, and no foreign solid is named. One is named only if it's favoured at the end of every dose (in unlimited growth, of the precursor's), among the elements and the incomplete set of compounds, nearly all binary, that were calculated. The face also has to hold over one atom a nm² of each of its foreign elements, even if only in whole ligands, so a solid may be favoured within a window too. Of several, the one that gains most for each of its atoms is named, though another may be more stable. All four functionals put every checked deposition from a halide, a carbonyl or RuO4 too far uphill, by about half of its enthalpy's mean size, so a lack of growth, or etching, may be false even where they agree.", "doubt": "As the precursor lands, a ligand already lets go of much of its hold on the metal, so its binding includes that, and its first barriers aren't those of the whole molecule. Whether a search finds such a form is partly chance, and can make similar precursors' binding differ by over 2 eV. The precursor's carbon has no sink in the model's main runs, so any that stays shuts the face, and limits the growth by assumption. A lack of deposition by the precursor alone, or a window's upper end, is therefore no sign that it's stable. In the other limit, if its carbon can also become graphite with no barrier, which may be too easy, the precursor alone still stops up to 650 °C in rev-vdW-DF2. Other residues, or fragments that don't reach bare C, can still shut the face, so that is no sign of stability either.", "rev-vdW-DF2": {"outcomes": {"50 °C": "no growth of RuAl, with solid C favoured; the co-reactant by itself, from the clean face, goes on depositing its own metal", "75 to 300 °C": "no growth of RuAl, with solid Al2O3 favoured; the co-reactant by itself, from the clean face, goes on depositing its own metal", "325 to 375 °C": "the cycles deposit an excess of the co-reactant's metal, with solid Al2O3 favoured; the co-reactant by itself, from the clean face, goes on depositing its own metal", "400 to 475 °C": "the cycles deposit an excess of the co-reactant's metal, off the film's composition, with solid Al2O3 favoured; the co-reactant by itself, from the clean face, goes on depositing its own metal", "500 to 525 °C": "the cycles deposit an excess of the co-reactant's metal, off the film's composition; the co-reactant by itself, from the clean face, goes on depositing its own metal", "550 to 650 °C": "the cycles deposit an excess of the co-reactant's metal, off the film's composition; a dose converts or removes nearly all of the main solid within reach, so the amounts may depend on that assumed depth; the co-reactant by itself, from the clean face, goes on depositing its own metal"}, "°C": [100, 150, 200, 250, 300, 350, 400], "Ru in a cycle": [0, 0, 0, 0, 0, 0.012, 0.2], "Al in a cycle": [0, 0, 0, 0, 0.19, 1200, 1800000], "Ru from the precursor alone, with no sink for its carbon": [0, 0, 0, 0, 0, 0, 0.027], "Ru from the precursor alone, if its residues can form solids, and its carbon graphite, with no barrier": [0, 0, 0, 0, 0, 0, 0.027], "atoms from Al(CH3CH(CH2)CH3)3 alone, in one dose after a long exposure of the clean face": [26, 740, 12000, 110000, 710000, 3500000, 6800000], "still_changing_in_the_last_cycle": "350 °C", "C left in broken ligands by its first dose": [9.7, 8.9, 4.8, 2.3, 2.1, 1.0, 0.35], "at_300_°C_where_the_cycles_give_no_growth": {"left_on_each_nm2": {"Al*": 8.0, "Ru(CO)2*": 3.1, "Ru(CO)*": 0.72, "O*": 0.27}, "most_limiting_step": "The face is still slowly filling with C and O, of which the doses remove less than they bring."}}, "r²SCAN+rVV10": {"outcomes": {"50 °C": "no growth of RuAl, with solid C favoured", "75 to 125 °C": "no growth of RuAl, with solid C favoured; the co-reactant by itself, from the clean face, goes on depositing its own metal", "150 °C": "no growth of RuAl, with solid Al2O3 favoured; the co-reactant by itself, from the clean face, goes on depositing its own metal", "175 °C": "the cycles deposit an excess of the co-reactant's metal, with solid Al2O3 favoured; the co-reactant by itself, from the clean face, goes on depositing its own metal", "200 to 325 °C": "no growth of RuAl, with solid Al2O3 favoured; the co-reactant by itself, from the clean face, goes on depositing its own metal", "350 to 450 °C": "the cycles deposit an excess of the co-reactant's metal, with solid Al2O3 favoured; the co-reactant by itself, from the clean face, goes on depositing its own metal", "475 to 550 °C": "the cycles deposit an excess of the co-reactant's metal, off the film's composition, with solid Al2O3 favoured; the co-reactant by itself, from the clean face, goes on depositing its own metal", "575 °C": "the cycles deposit an excess of the co-reactant's metal, off the film's composition; the co-reactant by itself, from the clean face, goes on depositing its own metal", "600 to 650 °C": "the cycles deposit an excess of the co-reactant's metal, off the film's composition; a dose converts or removes nearly all of the main solid within reach, so the amounts may depend on that assumed depth; the co-reactant by itself, from the clean face, goes on depositing its own metal"}, "°C": [100, 150, 200, 250, 300, 350, 400], "Ru in a cycle": [0, 0, 0, 0, 0, 0, 0.022], "Al in a cycle": [0, 0.066, 0, 0, 0.016, 2.0, 32000], "Ru from the precursor alone, with no sink for its carbon": [0, 0, 0, 0, 0, 0, 0.014], "Ru from the precursor alone, if its residues can form solids, and its carbon graphite, with no barrier": [0, 0, 0, 0, 0, 0, 0.014], "atoms from Al(CH3CH(CH2)CH3)3 alone, in one dose after a long exposure of the clean face": [2.9, 95, 2000, 23000, 180000, 690000, 1400000], "still_changing_in_the_last_cycle": "150 to 175 and 350 to 425 °C", "C left in broken ligands by its first dose": [9.0, 7.3, 6.1, 5.8, 1.3, 0.51, 0.15], "at_325_°C_where_the_cycles_give_no_growth": {"left_on_each_nm2": {"Al*": 6.1, "Ru(CO)*": 2.2, "Ru(CO)2*": 2.1, "Al(CH3CH(CH2)CH3)(acac)*": 0.099}, "most_limiting_step": "The face is still slowly filling with C and O, of which the doses remove less than they bring."}}, "optB88-vdW": {"outcomes": {"50 °C": "no growth of RuAl, with solid C favoured", "75 to 100 °C": "no growth of RuAl, with solid C favoured; the co-reactant by itself, from the clean face, goes on depositing its own metal", "125 to 325 °C": "no growth of RuAl, with solid Al2O3 favoured; the co-reactant by itself, from the clean face, goes on depositing its own metal", "350 to 375 °C": "the cycles deposit an excess of the co-reactant's metal, with solid Al2O3 favoured; the co-reactant by itself, from the clean face, goes on depositing its own metal", "400 to 475 °C": "the cycles deposit an excess of the co-reactant's metal, off the film's composition, with solid Al2O3 favoured; the co-reactant by itself, from the clean face, goes on depositing its own metal", "500 to 525 °C": "the cycles deposit an excess of the co-reactant's metal, off the film's composition; the co-reactant by itself, from the clean face, goes on depositing its own metal", "550 to 650 °C": "the cycles deposit an excess of the co-reactant's metal, off the film's composition; a dose converts or removes nearly all of the main solid within reach, so the amounts may depend on that assumed depth; the co-reactant by itself, from the clean face, goes on depositing its own metal"}, "°C": [100, 150, 200, 250, 300, 350, 400], "Ru in a cycle": [0, 0, 0, 0, 0, 0.014, 0.24], "Al in a cycle": [0, 0, 0, 0, 0.016, 460, 1300000], "Ru from the precursor alone, with no sink for its carbon": [0, 0, 0, 0, 0, 0, 0.027], "Ru from the precursor alone, if its residues can form solids, and its carbon graphite, with no barrier": [0, 0, 0, 0, 0, 0, 0.027], "atoms from Al(CH3CH(CH2)CH3)3 alone, in one dose after a long exposure of the clean face": [11, 340, 5900, 59000, 410000, 2100000, 7200000], "still_changing_in_the_last_cycle": "350 °C", "where_the_film_loses_almost_only_Al,_which_can't_last": "175 °C", "C left in broken ligands by its first dose": [9.6, 9.4, 7.5, 2.1, 0.04, 0.012, 0], "at_325_°C_where_the_cycles_give_no_growth": {"left_on_each_nm2": {"Al*": 9.2, "Ru(CO)2*": 2.7, "O*": 2.6, "Ru(CO)*": 0.87}, "most_limiting_step": "None was found within a few cycles, but making Ru(CO)2* → Ru(CO)* + CO* ten times faster both ways helps later. Over the last 20 of 200 more cycles the mean growth is 0.0074 with that haste, and 0.0026 without. No other step was followed so long."}}, "RPBE": {"outcomes": {"50 to 175 °C": "no growth of RuAl, with solid C favoured", "200 to 650 °C": "no growth of RuAl, with solid Al2O3 favoured"}, "°C": [100, 150, 200, 250, 300, 350, 400], "Ru in a cycle": [0, 0, 0, 0, 0, 0, 0], "Al in a cycle": [0, 0, 0, 0, 0, 0, 0], "Ru from the precursor alone, with no sink for its carbon": [0, 0, 0, 0, 0, 0, 0], "Ru from the precursor alone, if its residues can form solids, and its carbon graphite, with no barrier": [0, 0, 0, 0, 0, 0, 0], "still_changing_in_the_last_cycle": "475 to 500 °C", "C left in broken ligands by its first dose": [9.3, 9.2, 9.2, 8.7, 4.7, 0.44, 0.0089], "at_400_°C_where_the_cycles_give_no_growth": {"left_on_each_nm2": {"O*": 5.1, "Ru(CO)2*": 2.0, "Ru(CO)*": 0.32}, "most_limiting_step": "Ru(CO)2* → Ru(CO)* + CO*, in the dose and purge of Al(CH3CH(CH2)CH3)3. Its barrier on the bare face is 2.21 eV. Made ten times faster both ways, it raises the growth a few cycles later from 0.0005 to 0.00077, the most of 29 tried that pile up no residue. Over the last 20 of 200 more cycles the mean growth is 0.0032 with that haste, and 0.00099 without."}}, "rev-vdW-DF2, if every adsorbate crowds every other": {"50 to 75 °C": "no growth of RuAl, with solid C favoured", "100 to 125 °C": "no growth of RuAl, with solid C favoured; the co-reactant by itself, from the clean face, goes on depositing its own metal", "150 to 475 °C": "no growth of RuAl, with solid Al2O3 favoured; the co-reactant by itself, from the clean face, goes on depositing its own metal", "500 °C": "the cycles deposit an excess of the co-reactant's metal, off the film's composition; the co-reactant by itself, from the clean face, goes on depositing its own metal", "525 to 650 °C": "no growth of RuAl, with solid Al2O3 favoured; the co-reactant by itself, from the clean face, goes on depositing its own metal"}}, "one_simulated_cycle": {"about": "Cycle 74 of rev-vdW-DF2's simulation at 400 °C, on each nm². Only the largest amounts are given.", "doses": [{"dose": "Ru(acac)2(CO)2", "gases_given_off_less_taken_up": {"CH3CCH(g)": 0.22, "Ru(acac)2(CO)2(g)": -0.2, "CO(g)": 0.16, "H2(g)": 0.13, "C2H2(g)": 0.11, "CH3CCC(CH3)O(g)": 0.075, "CH3CHO(g)": 0.074}, "left_after_its_purge": {"Al*": 8.5, "Ru(CO)2*": 2.5, "Ru(CO)*": 1.5, "O*": 0.6}, "change_in_solids": {"Al(s)": -0.31, "RuAl6(s)": 0.043}}, {"dose": "Al(CH3CH(CH2)CH3)3", "gases_given_off_less_taken_up": {"CH3C(CH2)CH3(g)": 5300000, "H2(g)": 2600000, "Al(CH3CH(CH2)CH3)3(g)": -1800000, "CH3CH(CH3)CH3(g)": 2700, "H2O(g)": 0.65, "CO(g)": 0.16, "CH4(g)": 0.047}, "left_after_its_purge": {"Al*": 8.6, "Ru(CO)2*": 2.4, "Ru(CO)*": 1.5}, "change_in_solids": {"Al(s)": 1800000, "RuAl6(s)": 0.073}}]}, "simulated_window_up_to_400_°C": {"rev-vdW-DF2": "none", "r²SCAN+rVV10": "none", "optB88-vdW": "none", "RPBE": "none", "agreement": "No functional has one.", "rev-vdW-DF2, if every adsorbate crowds every other": "none"}}